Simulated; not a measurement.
{"material": "amorphous Sb₂₂Ge₂₀Se₄₃S₁₅", "nominal_atomic_percent": {"Ge": 20.0, "S": 15.0, "Sb": 22.0, "Se": 43.0}, "how_its_cells_were_made": "A learned potential (a NEP) cooled 6 melts of about 100 atoms (starting temperature 1200 K) at 0.7 K/ps, under 0.3 GPa, and another, PET-MAD, annealed them. VASP, in r²SCAN+rVV10 without spin, then relaxed each glass's atoms and volume at 0 K. The melts were cooled under a load, which was chosen to bring six trial glasses near their measured densities. So fast a quench leaves more disorder than a real glass has, and the composition may really crystallise or unmix.", "cell": "Number 3 of 6. One cell's values scatter about the glass's.", "atoms_in_the_cell": {"Ge": 20, "S": 15, "Sb": 22, "Se": 43}, "structure": {"method": "A learned potential's quench, last relaxed in r²SCAN+rVV10 by our DFT code.", "cubic_cell_side_angstrom": 14.292, "positions_angstrom": {"Ge": [[2.16, 2.94, 4.85], [3.09, 5.5, 11.3], [3.21, 0.61, 11.65], [7.41, 0.63, 8.92], [5.11, 9.11, 6.64], [5.41, 11.32, 1.15], [9.86, 0.33, 12.65], [8.42, 12.33, 14.06], [11.52, 1.47, 14.03], [6.77, 2.4, 3.92], [0.05, 0.34, 12.95], [12.34, 11.52, 2.27], [8.76, 3.83, 0.57], [5.66, 5.17, 8.68], [13.99, 7.36, 8.05], [13.77, 0.38, 6.57], [0.55, 6.98, 12.38], [1.52, 4.6, 7.62], [4.19, 8.08, 13.85], [7.03, 4.11, 5.65]], "S": [[5.63, 7.57, 5.11], [2.44, 7.58, 11.07], [10.47, 2.58, 1.38], [3.42, 4.51, 9.32], [13.26, 10.38, 4.43], [4.83, 1.31, 3.96], [1.57, 1.85, 2.81], [5.05, 4.4, 6.6], [14.09, 4.91, 1.62], [8.42, 3.26, 7.22], [5.02, 1.79, 11.05], [10.48, 5.12, 4.8], [3.48, 10.32, 0.69], [4.98, 13.48, 1.14], [0.21, 9.16, 9.3]], "Sb": [[5.63, 13.57, 5.25], [13.5, 2.27, 2.94], [2.71, 13.0, 0.26], [1.14, 10.15, 3.07], [8.75, 9.65, 2.24], [0.22, 6.04, 3.93], [9.96, 6.19, 0.72], [11.17, 13.95, 9.13], [11.75, 8.43, 3.99], [10.51, 5.52, 7.21], [4.29, 8.52, 3.24], [5.51, 2.93, 13.22], [8.42, 6.67, 11.14], [2.93, 12.63, 5.93], [8.2, 6.29, 4.61], [5.8, 9.18, 10.57], [10.07, 1.84, 5.88], [11.31, 6.71, 11.05], [12.35, 10.27, 9.77], [2.19, 4.96, 1.03], [1.19, 12.59, 9.52], [5.4, 11.73, 9.11]], "Se": [[13.08, 2.4, 12.52], [8.33, 9.07, 10.17], [11.69, 5.44, 13.23], [8.04, 3.38, 12.61], [1.3, 4.48, 12.43], [0.02, 10.82, 0.87], [12.57, 1.67, 8.21], [3.51, 12.58, 12.02], [8.37, 7.56, 13.59], [9.01, 12.23, 2.04], [9.6, 9.7, 4.71], [8.39, 7.02, 7.12], [12.58, 0.19, 4.55], [2.45, 1.38, 13.78], [11.35, 9.25, 1.44], [1.84, 7.46, 0.37], [5.51, 7.15, 1.49], [7.72, 0.26, 13.68], [6.82, 10.64, 13.65], [1.7, 1.09, 6.53], [8.58, 0.9, 3.94], [14.01, 5.31, 9.21], [11.86, 7.9, 7.12], [13.96, 3.8, 5.23], [11.68, 9.07, 11.98], [9.93, 1.44, 10.56], [13.8, 12.45, 7.45], [13.01, 0.04, 0.92], [10.32, 12.27, 12.61], [2.75, 5.76, 3.59], [5.11, 5.46, 12.54], [13.66, 12.01, 11.29], [9.32, 13.94, 7.22], [1.47, 6.93, 6.54], [3.0, 9.95, 6.06], [6.79, 3.84, 1.96], [1.4, 0.88, 10.13], [4.72, 7.78, 8.59], [6.05, 10.61, 3.3], [5.28, 0.35, 7.57], [6.69, 10.8, 6.99], [1.72, 12.62, 3.58], [7.48, 12.71, 10.13]]}}, "density": {"method": "The volume that VASP's r²SCAN+rVV10 gave after the learned potential's quench.", "known_error": "It was about 4% under the measured density in 32 chalcogenide glasses and films.", "g_per_cm3": 4.56}, "thermal_conductivity": {"method": "Calculated by the harmonic theory of Allen and Feldman, in r²SCAN+rVV10 without spin, by our plane-wave PAW DFT code. That relaxed the cell's atoms again at its volume, to 0.003 eV/Å, and found its force constants by perturbation theory, at 300 eV and Γ. They were interpolated to 4×4×4 wavevectors, with the long-ranged forces of the Born charges. A mode's diffusivity sums its couplings to the others by the heat flux, and we gave that sum's delta function a Gaussian's standard deviation of 0.41 meV, which is four spacings of the lower half of the modes. The modes have Bose–Einstein statistics, and the structure is frozen at every temperature. Anharmonicity, the long free paths of sound waves, any electrons' heat and a film's interfaces are left out.", "known_error": "It usually reads low, and it failed its check on changes. For about 35 chalcogenide glasses and films at room temperature, it gave a median of about 0.75 of the measured value, and 0.6 to 1.15 for eight in ten. Most bulk selenides read about 0.7, as did Ge₂Sb₂Te₅, the best-measured film, while one laboratory's films and two Te-rich glasses mostly read high. It followed the changes among bulk Ge–Ga–Se glasses, but among like tellurides it did worse than assuming none. Other temperatures are unchecked, and many such glasses soften or crystallise below 600 K.", "at_300_k_w_per_m_k": 0.173, "along_x_y_and_z_at_300_k_w_per_m_k": [0.176, 0.168, 0.175], "by_temperature_w_per_m_k": {"100 K": 0.155, "150 K": 0.165, "200 K": 0.17, "250 K": 0.172, "300 K": 0.173, "400 K": 0.174, "500 K": 0.175, "600 K": 0.175}}, "dielectric_response": {"method": "Perturbation theory in r²SCAN+rVV10 by our DFT code, on one shifted k-point, with the ions' part from the harmonic modes at Γ. One soft mode can dominate that part in a cell.", "known_error": "These weren't checked against measurements, and defect levels in a quenched cell's gap can inflate them. In 99 chalcogenide cells the electronic constant was a median 6% above that of a method in VASP, and the static one 9%.", "electronic_dielectric_constant": 8.48, "static_dielectric_constant": 17.7, "mean_born_charges_e": {"Ge": 2.43, "S": -2.07, "Sb": 2.63, "Se": -1.75}}, "run_times": ["r²SCAN+rVV10 relaxation, perturbation theory with a field and Allen–Feldman sums in our DFT code (100 atoms): 925 s on 16 vCPUs (AMD EPYC)."]}